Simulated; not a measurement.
{"reaction": "Bi(NEtMe)3 + H2O → Bi(NEtMe)2(OH) + HNEtMe", "what": "Exchange of NEtMe in tris(ethylmethylamido)bismuth with H2O, in the gas", "ligands": {"NEtMe": "ethylmethylamido", "OH": "hydroxo"}, "about": "Each species is calculated as one uncharged molecule in vacuum, in its lowest form found, whatever its form in a real solid, liquid or vapour. Molecules are chosen to fill series, and some have never been made.", "series": ["Exchange of NEtMe in M(NEtMe)3 with H2O, in the gas", "Exchange of X in BiX3 with H2O, in the gas"], "method": {"program": "The DFT code, in Gaussian basis sets, with all electrons and scalar relativity (X2C).", "structures": "Shapes, conformers and spins were searched with the learned potential OrbMol-v2. The lowest few of each spin were then relaxed in PBE0-D3(BJ), which also gave the harmonic vibrations. That used x2c-TZVPPall on C and H, and the energies' basis on other atoms.", "energies": "Single points on those structures, each with a search for lower electronic states, in x2c-TZVPPall (quadruple zeta from K on) with added diffuse functions, and with no counterpoise correction. Open shells are unrestricted, and so is a singlet where that lowers it. Each species has the spin that is lowest in ωB97M-V, which is the main method. ωB97M(2) is a double hybrid.", "CCSD(T)": "On restricted Hartree–Fock orbitals, in x2c-TZVPPall, plus MP2's change on going to x2c-QZVPPall with added diffuse functions. Hf to Hg instead have cc-pwCVTZ-PP and cc-pwCVQZ-PP, with core potentials. The valence is correlated, with any shells just under it, and the rest is frozen. It isn't extrapolated to a complete basis.", "thermal_terms": "An ideal gas at 1 bar, of rigid rotors with PBE0-D3(BJ)'s unscaled harmonic vibrations. The entropy of modes under about 100 cm⁻¹ is damped by Grimme's formula. Only one conformer counts, so entropies and free energies of floppy molecules are rough. All the methods share these terms, and the spin–orbit shift.", "charges_and_bond_orders": "Intrinsic charges and spin populations come from the DFT code's own form of intrinsic atomic orbitals, and bond orders are Wiberg–Mayer indices in similar orbitals.", "spin_orbit_coupling": "Its shift is that of self-consistent two-component PBE0, in a triple-zeta basis with spin–orbit core potentials on heavy atoms. A light degenerate radical has its first-order lowering instead, and a free F, Cl or Br atom has its hydride's shift plus that lowering (an atom's from the DFT code's built-in PBE atom)."}, "check_against_measurements": "This reaction counts as unchecked, as the check had too few cases like it. On 30 measured exchange enthalpies (nearly all the mean, per ligand, of replacing all of a centre's halides, methyls or hydrides with HF or water), ωB97M-V is off by a mean of 5 kJ/mol (11%), and passes the marks that were set beforehand.", "check_of_the_search": "Of 139 random reactions that were searched again, with 2.5 times the effort and other random starts, 0 of 263 species and 2 of 32 saddles came out over 4 kJ/mol lower. The largest fall in a barrier was 41 kJ/mol (13%). The reaction enthalpies moved by a mean of 0.1 kJ/mol (0.04%). That leaves out 1 whose repeat hadn't ended.", "products_less_reactants": {"enthalpy_at_298_K_kJ_per_mol": {"ωB97M-V": -25.9, "PBE0-D3(BJ)": -23.1, "r²SCAN-D4": -30.3, "ωB97M(2)": -24.4, "CCSD(T)": -18.3}, "agreement": "The 5 values agree on its sign. They span 12 kJ/mol, or 46% of ωB97M-V's.", "its_parts_kJ_per_mol": {"ωB97M-V electronic energy": -30.7, "spin–orbit shift": 1.7, "PBE0-D3(BJ) zero-point energy": 7.1, "heating to 298 K": -4.0}, "PBE0-D3(BJ)_entropy_at_298_K_J_per_mol_K": 43, "ωB97M-V_Gibbs_energy_at_1_bar_kJ_per_mol": {"298 K": -39, "500 K": -48, "700 K": -58}, "D3(BJ)_dispersion's_part_of_PBE0's_value_kJ_per_mol": 19.5}, "barrier": {"path": "One step, in the reactant's spin, in which one molecule of the co-reactant binds to the centre, and passes a hydrogen to the leaving ligand's donor atom. No other mechanism was searched, and one may be faster. Any complex of the two reactants isn't calculated here. Where a Lewis acid meets a base such as NH3 or H2O, the barrier from their complex can be higher by 100 kJ/mol or more.", "search": "It's the lowest found in 48 tries with the learned potential OrbMol-v2, refined in PBE0-D3(BJ). Only the potential's own saddle, which lies close by, was followed downhill to both sides.", "check_against_measurements": "This kind of step is unchecked, as the check had no such case. A check on 9 measured activation energies (of β-hydride elimination from alkyls of B, Al and Ga, and of the decay of SiH4, Si2H6 and GeH4) missed its marks, as only 5 gave a saddle in PBE0. With ωB97M-V added for such saddles, 9 of the same cases give one, and ωB97M-V is off by a mean of 10 kJ/mol (6.3%), and most on Si2H6, whose saddle lies under its products. Its changes between like molecules are 83% off, and too few are clear for a verdict.", "from_the_separate_reactants_to_the_saddle_without_tunnelling": {"enthalpy_at_298_K_kJ_per_mol": {"ωB97M-V": 1.8, "PBE0-D3(BJ)": -6.0, "r²SCAN-D4": -13.6, "ωB97M(2)": 3.7, "CCSD(T)": 4.9}, "agreement": "The 5 values disagree on its sign. They span 18 kJ/mol.", "its_parts_kJ_per_mol": {"ωB97M-V electronic energy": 5.8, "spin–orbit shift": 1.6, "PBE0-D3(BJ) zero-point energy": -1.2, "heating to 298 K": -4.5}, "PBE0-D3(BJ)_entropy_at_298_K_J_per_mol_K": -155, "ωB97M-V_Gibbs_energy_at_1_bar_kJ_per_mol": {"298 K": 48, "500 K": 80, "700 K": 111}, "D3(BJ)_dispersion's_part_of_PBE0's_value_kJ_per_mol": -12.6}, "saddle_in_PBE0-D3(BJ)": {"imaginary_wavenumber_cm⁻¹": 894, "breaking": [{"bond": "O–H", "length_Å": 1.26, "order": 0.38}, {"bond": "Bi–N", "length_Å": 2.314, "order": 0.56}], "forming": [{"bond": "N–H", "length_Å": 1.227, "order": 0.49}, {"bond": "Bi–O", "length_Å": 2.601, "order": 0.2}], "moving_hydrogen's_intrinsic_charge_e": 0.32, "centre's_intrinsic_charge_e": 1.17, "atoms_Å": "Bi 0.000 0.000 0.000; C -0.937 -1.741 -2.807; C 0.570 -1.632 -2.699; N 1.013 -0.415 -2.039; C 2.455 -0.269 -2.107; H -1.413 -1.838 -1.828; H -1.363 -0.868 -3.305; H -1.208 -2.626 -3.383; H 1.004 -1.655 -3.708; H 0.971 -2.506 -2.171; H 2.778 0.581 -1.509; H 2.966 -1.160 -1.732; H 2.767 -0.109 -3.146; C 2.580 -2.870 2.170; C 2.081 -2.256 0.868; N 0.708 -1.821 0.917; C -0.250 -2.892 0.982; H 3.632 -3.152 2.081; H 2.020 -3.768 2.434; H 2.484 -2.159 2.992; H 2.705 -1.393 0.624; H 2.230 -2.991 0.056; H -1.271 -2.503 0.889; H -0.214 -3.432 1.937; H -0.113 -3.640 0.182; C 3.486 0.950 2.405; C 1.991 0.920 2.122; N 1.682 1.089 0.714; C 1.857 2.452 0.255; H 3.997 0.160 1.853; H 3.931 1.905 2.120; H 3.674 0.802 3.471; H 1.501 1.703 2.725; H 1.587 -0.037 2.461; H 1.435 2.583 -0.741; H 2.921 2.713 0.213; H 1.370 3.181 0.921; O -0.177 1.677 -1.980; H 0.418 0.620 -2.322; H -1.020 1.847 -2.401"}}, "rates": {"method": "Transition-state theory for this one path, with no tunnelling or recrossing, for a free precursor molecule in 100 Pa of the co-reactant. It's capped where the step or its reverse would outrun the collisions of hard spheres 5 Å across. Where the two bind by over about 90 kJ/mol, most of the precursor can be held as their complex, and reacts more slowly than this. It's the forward rate alone, in the high-pressure limit, so a small molecule at a reactor's pressure can be far slower, and a surface far faster. The rates aren't checked against measurements, and an error of 10 kJ/mol changes one 8-fold at 300 °C. The methods share their entropies, whose error can be tenfold too, and isn't in the spread.", "200 °C": {"log10_of_the_rate_per_s": {"ωB97M-V": 1.7, "PBE0-D3(BJ)": 2.5, "r²SCAN-D4": 3.4, "ωB97M(2)": 1.5, "CCSD(T)": 1.3}, "spread_across_methods_in_powers_of_ten": 2.0, "in_ωB97M-V": {"set_by": "the saddle", "ΔH_kJ_per_mol": 2, "log10_of_the_prefactor_of_exp(−ΔH/RT)_per_s": 1.9}}, "300 °C": {"log10_of_the_rate_per_s": {"ωB97M-V": 1.8, "PBE0-D3(BJ)": 2.5, "r²SCAN-D4": 3.2, "ωB97M(2)": 1.6, "CCSD(T)": 1.5}, "spread_across_methods_in_powers_of_ten": 1.7, "in_ωB97M-V": {"set_by": "the saddle", "ΔH_kJ_per_mol": 3, "log10_of_the_prefactor_of_exp(−ΔH/RT)_per_s": 2.0}}, "400 °C": {"log10_of_the_rate_per_s": {"ωB97M-V": 1.9, "PBE0-D3(BJ)": 2.5, "r²SCAN-D4": 3.1, "ωB97M(2)": 1.7, "CCSD(T)": 1.6}, "spread_across_methods_in_powers_of_ten": 1.4, "in_ωB97M-V": {"set_by": "the saddle", "ΔH_kJ_per_mol": 3, "log10_of_the_prefactor_of_exp(−ΔH/RT)_per_s": 2.1}}}, "species": [{"species": "Bi(NEtMe)3", "name": "tris(ethylmethylamido)bismuth", "formula": "C9H24BiN3", "spin": "singlet", "starts_relaxed": {"by the learned potential": 56, "by DFT, until clearly higher": 2}, "in_PBE0-D3(BJ)": {"bonds_to_the_centre": [{"ligand": "NEtMe", "count": 3, "distances_Å": {"Bi–N": 2.135}, "bond_order": 0.82, "relaxed_force_constant_N_per_m": 205, "ligand's_intrinsic_charge_e": -0.36}], "angles_degrees": {"N–Bi–N": [90, 106]}, "centre's_charge_e": {"intrinsic": 1.09, "Bader": 1.46}, "dipole_moment_D": 1.1, "highest_filled_level_eV": -5.55, "orbital_gap_eV": 5.03, "zero_point_energy_kJ_per_mol": 865.5, "entropy_at_298_K_J_per_mol_K": 600, "strongest_harmonic_infrared_bands_[cm⁻¹,km/mol]": [[1010, 196], [2933, 217], [2944, 218], [2979, 195], [3127, 86]], "atoms_Å": "Bi 0.000 0.000 0.000; C 0.089 -1.938 -3.184; C 0.191 -0.426 -3.009; N 0.987 0.027 -1.893; C 2.397 -0.249 -2.010; H 1.071 -2.392 -3.325; H -0.369 -2.401 -2.306; H -0.520 -2.188 -4.056; H -0.821 -0.014 -2.905; H 0.598 0.014 -3.930; H 2.923 0.144 -1.139; H 2.643 -1.316 -2.092; H 2.802 0.251 -2.901; C 2.499 -2.849 2.219; C 2.031 -2.175 0.937; N 0.638 -1.791 0.976; C -0.275 -2.901 0.869; H 3.562 -3.091 2.155; H 1.961 -3.778 2.410; H 2.347 -2.188 3.074; H 2.628 -1.274 0.775; H 2.229 -2.846 0.084; H -1.309 -2.547 0.805; H -0.224 -3.552 1.750; H -0.086 -3.535 -0.014; C 3.108 1.144 2.853; C 1.687 1.053 2.318; N 1.634 1.067 0.869; C 1.875 2.372 0.295; H 3.711 0.317 2.474; H 3.592 2.078 2.561; H 3.108 1.100 3.944; H 1.089 1.875 2.749; H 1.242 0.118 2.670; H 1.714 2.342 -0.784; H 2.912 2.686 0.457; H 1.228 3.158 0.719"}}, {"species": "H2O", "name": "water", "formula": "H2O", "smiles": "O", "spin": "singlet"}, {"species": "Bi(NEtMe)2(OH)", "name": "bis(ethylmethylamido)(hydroxo)bismuth", "formula": "C6H17BiN2O", "spin": "singlet", "starts_relaxed": {"by the learned potential": 40, "by DFT, until clearly higher": 4}, "in_PBE0-D3(BJ)": {"bonds_to_the_centre": [{"ligand": "NEtMe", "count": 1, "distances_Å": {"Bi–N": 2.119}, "bond_order": 0.85, "relaxed_force_constant_N_per_m": 222, "ligand's_intrinsic_charge_e": -0.36}, {"ligand": "NEtMe", "count": 1, "distances_Å": {"Bi–N": 2.134}, "bond_order": 0.81, "relaxed_force_constant_N_per_m": 214, "ligand's_intrinsic_charge_e": -0.37}, {"ligand": "OH", "count": 1, "distances_Å": {"Bi–O": 2.073}, "bond_order": 0.73, "relaxed_force_constant_N_per_m": 254, "ligand's_intrinsic_charge_e": -0.51}], "angles_degrees": {"N–Bi–N": [90], "N–Bi–O": [90, 103]}, "centre's_charge_e": {"intrinsic": 1.23, "Bader": 1.57}, "dipole_moment_D": 1.83, "highest_filled_level_eV": -5.91, "orbital_gap_eV": 5.17, "zero_point_energy_kJ_per_mol": 611.5, "entropy_at_298_K_J_per_mol_K": 523, "strongest_harmonic_infrared_bands_[cm⁻¹,km/mol]": [[1013, 137], [2935, 127], [2950, 200], [2964, 98], [3126, 111]], "atoms_Å": "Bi 0.000 0.000 0.000; C 0.027 2.652 -3.477; C -0.670 1.827 -2.405; N 0.082 0.655 -2.013; C 0.104 -0.389 -3.011; H 1.013 2.970 -3.136; H 0.154 2.089 -4.404; H -0.560 3.543 -3.712; H -1.673 1.544 -2.764; H -0.811 2.452 -1.519; H 0.580 -1.292 -2.616; H -0.903 -0.670 -3.359; H 0.684 -0.091 -3.891; C -0.337 3.645 2.363; C 0.119 2.221 2.084; N 0.389 1.986 0.679; C 1.611 2.602 0.213; H -1.233 3.878 1.785; H 0.432 4.374 2.103; H -0.566 3.772 3.424; H 1.004 2.003 2.706; H -0.674 1.538 2.406; H 1.518 3.693 0.190; H 1.828 2.278 -0.806; H 2.483 2.364 0.845; O -2.007 0.221 0.469; H -2.273 1.129 0.300"}}, {"species": "HNEtMe", "name": "ethylmethylamine", "formula": "C3H9N", "smiles": "CCNC", "spin": "singlet"}], "run_times": ["search over shapes, conformers and spins, with the learned potential OrbMol-v2, 4 runs (3 to 37 atoms): 13 to 366 s each on 4 vCPUs (AMD EPYC).", "PBE0-D3(BJ) relaxations and vibrations, in the DFT code, 2 runs (27 to 37 atoms): 609 to 691 s each on 16 vCPUs (AMD EPYC, Intel Xeon).", "single points in four functionals, with PBE0's charges and bond orders, in the DFT code, 3 runs (27 to 40 atoms): 170 to 421 s each on 16 vCPUs (AMD EPYC).", "PBE0-D3(BJ) relaxations and vibrations, in the DFT code, 2 runs (3 to 13 atoms): 7 to 25 s each on 4 vCPUs (AMD EPYC).", "single points in four functionals, with PBE0's charges and bond orders, in the DFT code, 2 runs (3 to 13 atoms): 13 to 39 s each on 4 vCPUs (AMD EPYC).", "PBE0 single points without and with spin–orbit coupling, in the DFT code, 2 runs (37 to 40 atoms): 39 to 40 s each on 16 vCPUs (AMD EPYC).", "CCSD(T) in a triple-zeta basis, and MP2 in a quadruple-zeta one, in the DFT code, 3 runs (27 to 40 atoms): 40 to 155 s each on one H200.", "PBE0 single points without and with spin–orbit coupling, in the DFT code, 2 runs (3 to 13 atoms): 3 to 6 s each on 4 vCPUs (AMD EPYC).", "CCSD(T) in a triple-zeta basis, and MP2 in a quadruple-zeta one, in the DFT code (3 atoms): 3 s on 4 vCPUs (AMD EPYC).", "PBE0 single points without and with spin–orbit coupling, in the DFT code (27 atoms): 28 s on 8 vCPUs (AMD EPYC).", "CCSD(T) in a triple-zeta basis, and MP2 in a quadruple-zeta one, in the DFT code (13 atoms): 26 s on 8 vCPUs (AMD EPYC).", "search for the saddle point, with the learned potential OrbMol-v2 (40 atoms): 2,092 s on 4 vCPUs (AMD EPYC).", "PBE0-D3(BJ) saddle search and vibrations, in the DFT code (40 atoms): 501 s on 16 vCPUs (AMD EPYC)."]}